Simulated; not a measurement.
{"formula": "C11H10ClNO3", "space_group": "P2_1", "property": "spin–orbit splittings at the band edges", "method": {"name": "r²SCAN with spin–orbit coupling", "program": "dft", "known_error": "In our tests on 11 semiconductors with no atom heavier than tellurium, r²SCAN's split-off energies were typically 5% under the measured ones (in Carrier and Wei, arXiv:cond-mat/0403409), while its gaps are usually too narrow, and its spin splittings have had only one test against measurement (Sakano et al., arXiv:1205.3005)."}, "notes": ["The bands, and so the gap, were made self-consistent with spin–orbit coupling, with no atom moved.", "Coordinates of k are in the reciprocal axes of the conventional cell.", "The remaining notes are on the crystal's structure and ground state.", "In a crystal of molecules, the gap in r²SCAN+rVV10 was typically 35 to 45% narrower than by G₀W₀ in our tests."], "values": {"r²SCAN_gap_without_the_coupling_eV": 2.95, "r²SCAN_gap_with_the_coupling_eV": 2.95, "valence_top_at": "near k = (0.25, 0, −0.58)", "conduction_bottom_at": "zone-boundary point k = (0, 0, 0.5)", "valence_spin_splitting_meV": 1, "conduction_spin_splitting_meV": 0, "conduction_spin_splitting_coefficient_α_eV_Å": "under 0.05"}, "structure": {"cell": {"a": 6.237, "b": 7.153, "c": 11.607, "beta": 102.53}, "sites": [["C", "2a", 0.0251, 0, 0.0388], ["C", "2a", 0.0611, 0.5692, 0.4636], ["C", "2a", 0.1185, 0.9314, 0.1504], ["C", "2a", 0.1366, 0.9809, 0.9485], ["C", "2a", 0.1707, 0.0454, 0.6033], ["C", "2a", 0.3255, 0.8496, 0.1748], ["C", "2a", 0.343, 0.8928, 0.9683], ["C", "2a", 0.4107, 0.877, 0.7601], ["C", "2a", 0.4355, 0.8323, 0.0836], ["C", "2a", 0.4226, 0.3232, 0.3085], ["C", "2a", 0.4681, 0.8594, 0.8786], ["H", "2a", 0.0669, 0.667, 0.5355], ["H", "2a", 0.0596, 0.0347, 0.8626], ["H", "2a", 0.0639, 0.8677, 0.7158], ["H", "2a", 0.132, 0.4361, 0.4992], ["H", "2a", 0.1342, 0.5671, 0.9775], ["H", "2a", 0.1635, 0.6218, 0.4056], ["H", "2a", 0.3992, 0.799, 0.2625], ["H", "2a", 0.3665, 0.3066, 0.089], ["H", "2a", 0.4019, 0.2125, 0.4588], ["H", "2a", 0.4034, 0.268, 0.8985], ["O", "2a", 0.2255, 0.3399, 0.269], ["O", "2a", 0.3279, 0.131, 0.5791], ["O", "2a", 0.4887, 0.7499, 0.5879], ["N", "2a", 0.201, 0.925, 0.6955], ["Cl", "2a", 0.0287, 0.4467, 0.7392]], "relaxed_in": "r²SCAN+rVV10", "starting_structure": "a measured one from the Crystallography Open Database"}, "ground_state": {"method": "r²SCAN+rVV10", "program": "dft", "energy_above_hull_meV_per_atom": 239, "magnetic_order": "none"}, "notes_on_the_results": {"notes": ["Without the coupling, neither edge is a threefold level that lies clear of the other bands, so no split-off energy is given.", "Spins at the valence edge: the band's two branches lie within 1 meV of each other. The edge is a valley away from the k-points at which time reversal makes them meet, so it has no linear coefficient.", "Spins at the conduction edge: the band's two branches lie within 1 meV of each other. Near the zone-boundary point k = (0, 0, 0.5) they have no splitting that is linear in k, or one with a coefficient under 0.05 eV Å.", "The remaining notes are on the crystal's structure and ground state.", "Its volume ends 8% smaller than in the measured structure from which it began. The calculation leaves out thermal and zero-point expansion."]}, "run_times": {"this_property": ["r²SCAN single point, 2 runs (52 atoms): 10 s (24 k-points) and 26 s (90 k-points) on 16 vCPUs (AMD EPYC).", "r²SCAN single point with band energies, 2 runs (52 atoms, 24 k-points): 18 s (bands at 29 k-points) and 33 s (bands at 76 k-points) on 16 vCPUs (AMD EPYC).", "r²SCAN+SOC single point with band energies (52 atoms, 24 k-points, with a search for the band edges over many further k-points): 1.7 min on 16 vCPUs (AMD EPYC).", "Together these used 51 vCPU-minutes."]}}